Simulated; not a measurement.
{"series": "On fluorides and fluorinated surfaces, a metal atom takes 3 NH₂ in exchange for the surface's halide", "what_changes": "the surface", "about": "These values are gathered from the members' own records, and the series may have further members that aren't given here. A pair of members is compared in the methods that have both. The methods disagree on it if two put it in opposite orders, each by more than any stated margin, and it's otherwise too close to tell if one is within that margin. Signs are counted likewise. A percentage is null where the mean size is within the margin. Agreement between methods doesn't show that they're right.", "quantities": [{"quantity": "the energy to take up the last ligand from its acid, in eV", "methods_and_checks": ["A model of a step in thermal atomic layer etching. Materials and reagents are varied systematically, so this pair needn't be a known or workable etch. Each value is the energy of its equation's right side less the left, so a large positive one is a very unfavourable step. What isn't in square brackets is a gas. Each gas is the one written molecule, though some would condense or form dimers, as those of Al and Ga do strongly. Plane-wave PAW DFT, with no zero-point terms. Learned potentials proposed the structures, r²SCAN+rVV10 converged them, and any other method is a single point on those. RPBE has no dispersion term, so can put a state that dispersion binds, as it does a large adsorbed molecule, far too high. This sort missed our check against the temperatures at which chlorosilanes and TiCl₄ begin to etch fluoride powders, which tests only an order. Over 17 cases, the energy of an atom's whole removal from one flat face in r²SCAN+rVV10 put 28 of 38 like pairs (74%) in the measured order, where the mark was 75% and chance gives 50%. Those cases rest on seven slabs, and no other ligand or sort of surface was tested. With two or more ligands on the atom, one search alone can miss a far lower form. "], "members": [{"member": "GaF₃(01-12) at its fivefold site", "note": "[Ga with 2 NH₂] + NH₃ → [Ga with 3 NH₂] + HF. With 2 NH₂, 1 of the surface's own F has gone to a new site, and that state's energy includes this, on which the methods can differ much. With 3 NH₂, 1 NH₂ lies under the surface, and no way there was calculated. So that state's energy isn't that of binding on top. By a learned potential, the surface with 2 NH₂ on its Ga atom and 2 F fewer is metastable by about 0.3 eV.", "r²SCAN+rVV10": 0.25, "HSE06-D3(BJ)": 0.16, "rev-vdW-DF2": 0.14, "RPBE": 0.53, "ωB97M-V": 0.17}, {"member": "HfF₄(100)", "note": "[Hf with 2 NH₂] + NH₃ → [Hf with 3 NH₂] + HF.", "r²SCAN+rVV10": 0.98, "HSE06-D3(BJ)": 0.9, "rev-vdW-DF2": 0.95, "RPBE": 1.11, "ωB97M-V": 0.92}, {"member": "LaF₃(0001)", "note": "[La with 2 NH₂] + NH₃ → [La with 3 NH₂] + HF. By a learned potential, the surface with 3 NH₂ on its La atom and 3 F fewer is metastable by about 0.3 eV.", "r²SCAN+rVV10": 1.84, "HSE06-D3(BJ)": 1.7, "rev-vdW-DF2": 1.75, "RPBE": 1.85, "ωB97M-V": 1.77}, {"member": "ScF₃(100) at its fivefold site", "note": "[Sc with 2 NH₂] + NH₃ → [Sc with 3 NH₂] + HF. With 3 NH₂, 1 NH₂ lies under the surface, and no way there was calculated. So that state's energy isn't that of binding on top. By a learned potential, the surface with 3 NH₂ on its Sc atom and 3 F fewer is metastable by about 0.3 eV. Its own record lists a doubt.", "r²SCAN+rVV10": 1.49, "HSE06-D3(BJ)": 1.43, "rev-vdW-DF2": 1.45, "RPBE": 1.72, "ωB97M-V": 1.5}, {"member": "SnF₄(001)", "note": "[Sn with 2 NH₂] + NH₃ → [Sn with 3 NH₂] + HF.", "r²SCAN+rVV10": 0.15, "HSE06-D3(BJ)": -0.01, "rev-vdW-DF2": -0.01, "RPBE": 0.13, "ωB97M-V": 0.09}, {"member": "fluorinated bixbyite In₂O₃(111), with 3.4 F per nm²", "note": "[In with 2 NH₂] + NH₃ → [In with 3 NH₂] + HF.", "r²SCAN+rVV10": 0.92, "HSE06-D3(BJ)": 0.74, "rev-vdW-DF2": 0.82, "RPBE": 0.95, "ωB97M-V": 0.86}, {"member": "fluorinated monoclinic HfO₂(-111), with 18.3 F per nm²", "note": "[Hf with 2 NH₂] + NH₃ → [Hf with 3 NH₂] + HF. It starts from a rebuilt surface, 1.19 eV below the prepared one in r²SCAN+rVV10, in which the Hf atom has already come out onto the surface, 6.3 Å from its site, and has 6 F as neighbours. An O and an F have also traded sites 8 Å from that atom, which gives 0.2 eV of that gain. With 2 NH₂, 1 of the surface's own O has changed site. That state's energy includes this, on which the methods can differ much. With 2 NH₂, the Hf atom has moved 6.4 Å from its place in the rebuilt surface. With 3 NH₂, 1 of the surface's own O has changed site. That state's energy includes this, on which the methods can differ much. With 3 NH₂, the Hf atom has moved 6.5 Å from its place in the rebuilt surface. The whole face can rebuild to a lower form. Its own record lists a doubt.", "r²SCAN+rVV10": 0.75, "HSE06-D3(BJ)": 0.67, "rev-vdW-DF2": 0.81, "RPBE": 1.33, "ωB97M-V": 0.6}, {"member": "fluorinated monoclinic ZrO₂(-111), with 18.0 F per nm²", "note": "[Zr with 2 NH₂] + NH₃ → [Zr with 3 NH₂] + HF. It starts from a rebuilt surface, 0.85 eV below the prepared one in r²SCAN+rVV10, in which the Zr atom has already come out onto the surface, 6.4 Å from its site, and has 6 F as neighbours. An O and an F have also traded sites 8 Å from that atom, which gives 0.2 eV of that gain. With 2 NH₂, 1 of the surface's own O has changed site. That state's energy includes this, on which the methods can differ much. With 2 NH₂, the Zr atom has moved 6.4 Å from its place in the rebuilt surface. With 3 NH₂, 1 of the surface's own O has changed site. That state's energy includes this, on which the methods can differ much. With 3 NH₂, the Zr atom has moved 6.5 Å from its place in the rebuilt surface. The whole face can rebuild to a lower form. Its own record lists a doubt.", "r²SCAN+rVV10": 0.87, "HSE06-D3(BJ)": 0.75, "rev-vdW-DF2": 0.89, "RPBE": 1.31, "ωB97M-V": 0.73}, {"member": "fluorinated rutile SnO₂(110), with 9.3 F per nm²", "note": "[Sn with 2 NH₂] + NH₃ → [Sn with 3 NH₂] + HF. With 2 NH₂, 1 of the surface's own O has changed site. That state's energy includes this, on which the methods can differ much. With 3 NH₂, 2 of the surface's own O have changed site. That state's energy includes this, on which the methods can differ much. With 3 NH₂, the Sn atom has moved 4.8 Å from its site, and is already partly removed. By a learned potential, the surface with 3 NH₂ on its Sn atom and 3 F fewer is metastable by about 3.1 eV. Its own record lists a doubt.", "r²SCAN+rVV10": 1.11, "HSE06-D3(BJ)": 0.8, "rev-vdW-DF2": 0.8, "RPBE": 0.27, "ωB97M-V": 0.96}, {"member": "fluorinated α-Al₂O₃(0001), with 10.2 F per nm²", "note": "[Al with 2 NH₂] + NH₃ → [Al with 3 NH₂] + HF. It starts from a rebuilt surface, 0.97 eV below the prepared one in r²SCAN+rVV10, in which the Al atom has moved 5.5 Å and has 3 F and 3 O as neighbours. Its own record lists a doubt.", "r²SCAN+rVV10": 0.92, "HSE06-D3(BJ)": 0.77, "rev-vdW-DF2": 0.84, "RPBE": 0.95, "ωB97M-V": 0.85}, {"member": "fluorinated α-Al₂O₃(0001), with 15.3 F per nm²", "note": "[Al with 2 NH₂] + NH₃ → [Al with 3 NH₂] + HF. Its own record lists a doubt.", "r²SCAN+rVV10": 1.07, "HSE06-D3(BJ)": 0.88, "rev-vdW-DF2": 0.97, "RPBE": 1.19, "ωB97M-V": 0.97}, {"member": "fluorinated β-Ga₂O₃(010), with 11.6 F per nm²", "note": "[Ga with 2 NH₂] + NH₃ → [Ga with 3 NH₂] + HF. By a learned potential, the surface with 3 NH₂ on its Ga atom and 3 F fewer is metastable by about 0.5 eV. The whole face can rebuild to a lower form.", "r²SCAN+rVV10": 0.56, "HSE06-D3(BJ)": 0.43, "rev-vdW-DF2": 0.48, "RPBE": 0.75, "ωB97M-V": 0.51}, {"member": "α-AlF₃(01-12) at its fivefold site", "note": "[Al with 2 NH₂] + NH₃ → [Al with 3 NH₂] + HF. By a learned potential, the surface with 3 NH₂ on its Al atom and 3 F fewer is metastable by about 0.4 eV.", "r²SCAN+rVV10": 1.46, "HSE06-D3(BJ)": 1.29, "rev-vdW-DF2": 1.41, "RPBE": 1.67, "ωB97M-V": 1.39}, {"member": "α-AlF₃(01-12) at its sixfold site", "note": "[Al with 2 NH₂] + NH₃ → [Al with 3 NH₂] + HF. With 2 NH₂, 1 of the surface's own F has gone to a new site, and that state's energy includes this, on which the methods can differ much.", "r²SCAN+rVV10": 0.85, "HSE06-D3(BJ)": 0.75, "rev-vdW-DF2": 0.78, "RPBE": 1.04, "ωB97M-V": 0.79}, {"member": "α-AlF₃(01-12) with one added AlF₃ unit", "note": "[Al with 2 NH₂] + NH₃ → [Al with 3 NH₂] + HF. With 2 NH₂, the Al atom has moved 3.4 Å from its site. With 3 NH₂, the Al atom has moved 3.5 Å from its site.", "r²SCAN+rVV10": 0.64, "HSE06-D3(BJ)": 0.5, "rev-vdW-DF2": 0.55, "RPBE": 0.67, "ωB97M-V": 0.57}, {"member": "β-ZrF₄(100)", "note": "[Zr with 2 NH₂] + NH₃ → [Zr with 3 NH₂] + HF. By a learned potential, the surface with 2 NH₂ on its Zr atom and 2 F fewer is metastable by about 0.9 eV.", "r²SCAN+rVV10": 1.02, "HSE06-D3(BJ)": 0.95, "rev-vdW-DF2": 0.99, "RPBE": 1.15, "ωB97M-V": 0.98}, {"member": "β-ZrF₄(100) with one added ZrF₄ unit", "note": "[Zr with 2 NH₂] + NH₃ → [Zr with 3 NH₂] + HF. It starts from a rebuilt surface, 0.06 eV below the prepared one in r²SCAN+rVV10, in which the Zr atom has 6 F as neighbours. HSE06-D3(BJ), rev-vdW-DF2 and above all RPBE put the prepared surface below the rebuilt one, which shifts their values wherever only one side is rebuilt. With 3 NH₂, the Zr atom has moved 2.9 Å from its place in the rebuilt surface. By a learned potential, the surface with 2 NH₂ on its Zr atom and 2 F fewer is metastable by about 1.3 eV.", "r²SCAN+rVV10": 0.87, "HSE06-D3(BJ)": 0.86, "rev-vdW-DF2": 0.85, "RPBE": 1.51, "ωB97M-V": 0.85}], "agreement": {"margin": 0.03, "all methods but RPBE": {"on_each_member's_sign": {"agree": 16, "disagree": 0, "too_close_to_tell": 1}, "on_each_pair's_order": {"agree": 109, "disagree": 13, "too_close_to_tell": 14}}, "all methods": {"on_each_member's_sign": {"agree": 16, "disagree": 0, "too_close_to_tell": 1}, "on_each_pair's_order": {"agree": 96, "disagree": 34, "too_close_to_tell": 6}}, "HSE06-D3(BJ) against r²SCAN+rVV10": {"on_each_member's_sign": {"agree": 16, "disagree": 0, "too_close_to_tell": 1}, "on_each_pair's_order": {"agree": 117, "disagree": 7, "too_close_to_tell": 12}, "mean_difference": -0.128, "mean_absolute_difference_as_percent_of_the_mean_size": 13.8, "mean_absolute_difference_in_changes_between_members_as_percent_of_their_mean_size": 15.7}, "rev-vdW-DF2 against r²SCAN+rVV10": {"on_each_member's_sign": {"agree": 16, "disagree": 0, "too_close_to_tell": 1}, "on_each_pair's_order": {"agree": 113, "disagree": 8, "too_close_to_tell": 15}, "mean_difference": -0.0753, "mean_absolute_difference_as_percent_of_the_mean_size": 9.1, "mean_absolute_difference_in_changes_between_members_as_percent_of_their_mean_size": 17.6}, "ωB97M-V against r²SCAN+rVV10": {"on_each_member's_sign": {"agree": 17, "disagree": 0}, "on_each_pair's_order": {"agree": 125, "disagree": 0, "too_close_to_tell": 11}, "mean_difference": -0.0729, "mean_absolute_difference_as_percent_of_the_mean_size": 8.0, "mean_absolute_difference_in_changes_between_members_as_percent_of_their_mean_size": 9.9}, "RPBE against r²SCAN+rVV10": {"on_each_member's_sign": {"agree": 17, "disagree": 0}, "on_each_pair's_order": {"agree": 99, "disagree": 31, "too_close_to_tell": 6}, "mean_difference": 0.14, "mean_absolute_difference_as_percent_of_the_mean_size": 26.0, "mean_absolute_difference_in_changes_between_members_as_percent_of_their_mean_size": 66.9}}}, {"quantity": "the energy for the atom to leave with its ligands, in eV", "methods_and_checks": ["A model of a step in thermal atomic layer etching. Materials and reagents are varied systematically, so this pair needn't be a known or workable etch. Each value is the energy of its equation's right side less the left, so a large positive one is a very unfavourable step. What isn't in square brackets is a gas. Each gas is the one written molecule, though some would condense or form dimers, as those of Al and Ga do strongly. Plane-wave PAW DFT, with no zero-point terms. Learned potentials proposed the structures, r²SCAN+rVV10 converged them, and any other method is a single point on those. RPBE has no dispersion term, so can put a state that dispersion binds, as it does a large adsorbed molecule, far too high. This sort missed our check against the temperatures at which chlorosilanes and TiCl₄ begin to etch fluoride powders, which tests only an order. Over 17 cases, the energy of an atom's whole removal from one flat face in r²SCAN+rVV10 put 28 of 38 like pairs (74%) in the measured order, where the mark was 75% and chance gives 50%. Those cases rest on seven slabs, and no other ligand or sort of surface was tested. With two or more ligands on the atom, one search alone can miss a far lower form. "], "members": [{"member": "GaF₃(01-12) at its fivefold site", "note": "[Ga with 3 NH₂] → [vacancy] + Ga(NH₂)₃. With 3 NH₂, 1 NH₂ lies under the surface, and no way there was calculated. So that state's energy isn't that of binding on top. In r²SCAN+rVV10 the vacancy can heal by 1.1 eV.", "r²SCAN+rVV10": 6.13, "HSE06-D3(BJ)": 5.71, "rev-vdW-DF2": 5.35, "RPBE": 3.22, "ωB97M-V": 5.97}, {"member": "HfF₄(100)", "note": "[Hf with 3 NH₂] → [vacancy] + HfF(NH₂)₃.", "r²SCAN+rVV10": 4.74, "HSE06-D3(BJ)": 4.41, "rev-vdW-DF2": 3.8, "RPBE": 1.61, "ωB97M-V": 4.8}, {"member": "LaF₃(0001)", "note": "[La with 3 NH₂] → [vacancy] + La(NH₂)₃. By a learned potential, the surface with 3 NH₂ on its La atom and 3 F fewer is metastable by about 0.3 eV.", "r²SCAN+rVV10": 6.02, "HSE06-D3(BJ)": 5.72, "rev-vdW-DF2": 5.13, "RPBE": 2.51, "ωB97M-V": 6.22}, {"member": "ScF₃(100) at its fivefold site", "note": "[Sc with 3 NH₂] → [vacancy] + Sc(NH₂)₃. With 3 NH₂, 1 NH₂ lies under the surface, and no way there was calculated. So that state's energy isn't that of binding on top. By a learned potential, the surface with 3 NH₂ on its Sc atom and 3 F fewer is metastable by about 0.3 eV. In r²SCAN+rVV10 the vacancy can heal by 0.5 eV. Its own record lists a doubt.", "r²SCAN+rVV10": 5.45, "HSE06-D3(BJ)": 5.88, "rev-vdW-DF2": 5.14, "RPBE": 4.39, "ωB97M-V": 5.49}, {"member": "SnF₄(001)", "note": "[Sn with 3 NH₂] → [vacancy] + SnF(NH₂)₃.", "r²SCAN+rVV10": 5.67, "HSE06-D3(BJ)": 5.38, "rev-vdW-DF2": 4.84, "RPBE": 2.87, "ωB97M-V": 5.38}, {"member": "fluorinated bixbyite In₂O₃(111), with 3.4 F per nm²", "note": "[In with 3 NH₂] → [vacancy] + In(NH₂)₃.", "r²SCAN+rVV10": 5.91, "HSE06-D3(BJ)": 5.72, "rev-vdW-DF2": 4.98, "RPBE": 3.1, "ωB97M-V": 5.97}, {"member": "fluorinated monoclinic HfO₂(-111), with 18.3 F per nm²", "note": "[Hf with 3 NH₂] → [vacancy] + HfF(NH₂)₃. It starts from a rebuilt surface, 1.19 eV below the prepared one in r²SCAN+rVV10, in which the Hf atom has already come out onto the surface, 6.3 Å from its site, and has 6 F as neighbours. An O and an F have also traded sites 8 Å from that atom, which gives 0.2 eV of that gain. With 3 NH₂, 1 of the surface's own O has changed site. That state's energy includes this, on which the methods can differ much. With 3 NH₂, the Hf atom has moved 6.5 Å from its place in the rebuilt surface. The whole face can rebuild to a lower form. Its own record lists a doubt.", "r²SCAN+rVV10": 4.33, "HSE06-D3(BJ)": 4.15, "rev-vdW-DF2": 3.44, "RPBE": 0.85, "ωB97M-V": 4.51}, {"member": "fluorinated monoclinic ZrO₂(-111), with 18.0 F per nm²", "note": "[Zr with 3 NH₂] → [vacancy] + ZrF(NH₂)₃. It starts from a rebuilt surface, 0.85 eV below the prepared one in r²SCAN+rVV10, in which the Zr atom has already come out onto the surface, 6.4 Å from its site, and has 6 F as neighbours. An O and an F have also traded sites 8 Å from that atom, which gives 0.2 eV of that gain. With 3 NH₂, 1 of the surface's own O has changed site. That state's energy includes this, on which the methods can differ much. With 3 NH₂, the Zr atom has moved 6.5 Å from its place in the rebuilt surface. The whole face can rebuild to a lower form. Its own record lists a doubt.", "r²SCAN+rVV10": 4.16, "HSE06-D3(BJ)": 4.1, "rev-vdW-DF2": 3.39, "RPBE": 0.8, "ωB97M-V": 4.35}, {"member": "fluorinated rutile SnO₂(110), with 9.3 F per nm²", "note": "[Sn with 3 NH₂] → [vacancy] + SnF(NH₂)₃. With 3 NH₂, 2 of the surface's own O have changed site. That state's energy includes this, on which the methods can differ much. With 3 NH₂, the Sn atom has moved 4.8 Å from its site, and is already partly removed. By a learned potential, the surface with 3 NH₂ on its Sn atom and 3 F fewer is metastable by about 3.1 eV. Its own record lists a doubt.", "r²SCAN+rVV10": 4.02, "HSE06-D3(BJ)": 4.04, "rev-vdW-DF2": 3.42, "RPBE": 2.03, "ωB97M-V": 4.06}, {"member": "fluorinated α-Al₂O₃(0001), with 10.2 F per nm²", "note": "[Al with 3 NH₂] → [vacancy] + Al(NH₂)₃. It starts from a rebuilt surface, 0.97 eV below the prepared one in r²SCAN+rVV10, in which the Al atom has moved 5.5 Å and has 3 F and 3 O as neighbours. Its own record lists a doubt.", "r²SCAN+rVV10": 6.14, "HSE06-D3(BJ)": 6.23, "rev-vdW-DF2": 5.67, "RPBE": 4.39, "ωB97M-V": 6.04}, {"member": "fluorinated α-Al₂O₃(0001), with 15.3 F per nm²", "note": "[Al with 3 NH₂] → [vacancy] + Al(NH₂)₃. Its own record lists a doubt.", "r²SCAN+rVV10": 5.07, "HSE06-D3(BJ)": 5.16, "rev-vdW-DF2": 4.38, "RPBE": 2.26, "ωB97M-V": 5.04}, {"member": "fluorinated β-Ga₂O₃(010), with 11.6 F per nm²", "note": "[Ga with 3 NH₂] → [vacancy] + Ga(NH₂)₃. By a learned potential, the surface with 3 NH₂ on its Ga atom and 3 F fewer is metastable by about 0.5 eV. In r²SCAN+rVV10 the vacancy can heal by 1.2 eV. The whole face can rebuild to a lower form.", "r²SCAN+rVV10": 6.35, "HSE06-D3(BJ)": 5.94, "rev-vdW-DF2": 5.51, "RPBE": 3.33, "ωB97M-V": 6.29}, {"member": "α-AlF₃(01-12) at its fivefold site", "note": "[Al with 3 NH₂] → [vacancy] + Al(NH₂)₃. By a learned potential, the surface with 3 NH₂ on its Al atom and 3 F fewer is metastable by about 0.4 eV. In r²SCAN+rVV10 the vacancy can heal by 0.7 eV.", "r²SCAN+rVV10": 5.81, "HSE06-D3(BJ)": 5.48, "rev-vdW-DF2": 4.98, "RPBE": 2.85, "ωB97M-V": 5.65}, {"member": "α-AlF₃(01-12) at its sixfold site", "note": "[Al with 3 NH₂] → [vacancy] + Al(NH₂)₃. In r²SCAN+rVV10 the vacancy can heal by 0.8 eV.", "r²SCAN+rVV10": 6.9, "HSE06-D3(BJ)": 6.55, "rev-vdW-DF2": 6.07, "RPBE": 4.02, "ωB97M-V": 6.7}, {"member": "α-AlF₃(01-12) with one added AlF₃ unit", "note": "[Al with 3 NH₂] → [vacancy] + Al(NH₂)₃. With 3 NH₂, the Al atom has moved 3.5 Å from its site.", "r²SCAN+rVV10": 5.21, "HSE06-D3(BJ)": 5.06, "rev-vdW-DF2": 4.69, "RPBE": 3.31, "ωB97M-V": 5.08}, {"member": "β-ZrF₄(100)", "note": "[Zr with 3 NH₂] → [vacancy] + ZrF(NH₂)₃. By a learned potential, the surface with 3 NH₂ on its Zr atom and 3 F fewer is metastable by about 0.8 eV.", "r²SCAN+rVV10": 4.47, "HSE06-D3(BJ)": 4.19, "rev-vdW-DF2": 3.59, "RPBE": 1.35, "ωB97M-V": 4.51}, {"member": "β-ZrF₄(100) with one added ZrF₄ unit", "note": "[Zr with 3 NH₂] → [vacancy] + ZrF(NH₂)₃. It starts from a rebuilt surface, 0.06 eV below the prepared one in r²SCAN+rVV10, in which the Zr atom has 6 F as neighbours. HSE06-D3(BJ), rev-vdW-DF2 and above all RPBE put the prepared surface below the rebuilt one, which shifts their values wherever only one side is rebuilt. With 3 NH₂, the Zr atom has moved 2.9 Å from its place in the rebuilt surface. By a learned potential, the surface with 3 NH₂ on its Zr atom and 3 F fewer is metastable by about 1.2 eV.", "r²SCAN+rVV10": 3.59, "HSE06-D3(BJ)": 3.22, "rev-vdW-DF2": 2.87, "RPBE": 0.54, "ωB97M-V": 3.57}], "agreement": {"margin": 0.03, "all methods but RPBE": {"on_each_member's_sign": {"agree": 17, "disagree": 0}, "on_each_pair's_order": {"agree": 120, "disagree": 9, "too_close_to_tell": 7}}, "all methods": {"on_each_member's_sign": {"agree": 17, "disagree": 0}, "on_each_pair's_order": {"agree": 105, "disagree": 24, "too_close_to_tell": 7}}, "HSE06-D3(BJ) against r²SCAN+rVV10": {"on_each_member's_sign": {"agree": 17, "disagree": 0}, "on_each_pair's_order": {"agree": 125, "disagree": 7, "too_close_to_tell": 4}, "mean_difference": -0.178, "mean_absolute_difference_as_percent_of_the_mean_size": 4.8, "mean_absolute_difference_in_changes_between_members_as_percent_of_their_mean_size": 22.4}, "rev-vdW-DF2 against r²SCAN+rVV10": {"on_each_member's_sign": {"agree": 17, "disagree": 0}, "on_each_pair's_order": {"agree": 127, "disagree": 4, "too_close_to_tell": 5}, "mean_difference": -0.748, "mean_absolute_difference_as_percent_of_the_mean_size": 14.1, "mean_absolute_difference_in_changes_between_members_as_percent_of_their_mean_size": 17.6}, "ωB97M-V against r²SCAN+rVV10": {"on_each_member's_sign": {"agree": 17, "disagree": 0}, "on_each_pair's_order": {"agree": 130, "disagree": 3, "too_close_to_tell": 3}, "mean_difference": -0.02, "mean_absolute_difference_as_percent_of_the_mean_size": 2.2, "mean_absolute_difference_in_changes_between_members_as_percent_of_their_mean_size": 14.9}, "RPBE against r²SCAN+rVV10": {"on_each_member's_sign": {"agree": 17, "disagree": 0}, "on_each_pair's_order": {"agree": 111, "disagree": 21, "too_close_to_tell": 4}, "mean_difference": -2.74, "mean_absolute_difference_as_percent_of_the_mean_size": 51.7, "mean_absolute_difference_in_changes_between_members_as_percent_of_their_mean_size": 64.6}}}, {"quantity": "the energy of the whole removal from this site, in eV", "methods_and_checks": ["A model of a step in thermal atomic layer etching. Materials and reagents are varied systematically, so this pair needn't be a known or workable etch. Each value is the energy of its equation's right side less the left, so a large positive one is a very unfavourable step. What isn't in square brackets is a gas. Each gas is the one written molecule, though some would condense or form dimers, as those of Al and Ga do strongly. Plane-wave PAW DFT, with no zero-point terms. Learned potentials proposed the structures, r²SCAN+rVV10 converged them, and any other method is a single point on those. RPBE has no dispersion term, so can put a state that dispersion binds, as it does a large adsorbed molecule, far too high. This sort missed our check against the temperatures at which chlorosilanes and TiCl₄ begin to etch fluoride powders, which tests only an order. Over 17 cases, the energy of an atom's whole removal from one flat face in r²SCAN+rVV10 put 28 of 38 like pairs (74%) in the measured order, where the mark was 75% and chance gives 50%. Those cases rest on seven slabs, and no other ligand or sort of surface was tested. With two or more ligands on the atom, one search alone can miss a far lower form. "], "members": [{"member": "GaF₃(01-12) at its fivefold site", "note": "[surface] + 3 NH₃ → [vacancy] + Ga(NH₂)₃ + 3 HF. In r²SCAN+rVV10 the vacancy can heal by 1.1 eV.", "r²SCAN+rVV10": 6.2, "HSE06-D3(BJ)": 5.48, "rev-vdW-DF2": 5.08, "RPBE": 3.78, "ωB97M-V": 5.85}, {"member": "HfF₄(100)", "note": "[surface] + 3 NH₃ → [vacancy] + HfF(NH₂)₃ + 3 HF.", "r²SCAN+rVV10": 7.33, "HSE06-D3(BJ)": 6.67, "rev-vdW-DF2": 6.24, "RPBE": 4.47, "ωB97M-V": 7.21}, {"member": "LaF₃(0001)", "note": "[surface] + 3 NH₃ → [vacancy] + La(NH₂)₃ + 3 HF.", "r²SCAN+rVV10": 11.08, "HSE06-D3(BJ)": 10.39, "rev-vdW-DF2": 9.99, "RPBE": 7.74, "ωB97M-V": 11.16}, {"member": "ScF₃(100) at its fivefold site", "note": "[surface] + 3 NH₃ → [vacancy] + Sc(NH₂)₃ + 3 HF. In r²SCAN+rVV10 the vacancy can heal by 0.5 eV. Its own record lists a doubt.", "r²SCAN+rVV10": 9.22, "HSE06-D3(BJ)": 9.49, "rev-vdW-DF2": 8.83, "RPBE": 8.67, "ωB97M-V": 9.13}, {"member": "SnF₄(001)", "note": "[surface] + 3 NH₃ → [vacancy] + SnF(NH₂)₃ + 3 HF.", "r²SCAN+rVV10": 6.04, "HSE06-D3(BJ)": 5.23, "rev-vdW-DF2": 4.59, "RPBE": 2.94, "ωB97M-V": 5.57}, {"member": "fluorinated bixbyite In₂O₃(111), with 3.4 F per nm²", "note": "[surface] + 3 NH₃ → [vacancy] + In(NH₂)₃ + 3 HF.", "r²SCAN+rVV10": 8.28, "HSE06-D3(BJ)": 7.56, "rev-vdW-DF2": 7.02, "RPBE": 5.54, "ωB97M-V": 8.16}, {"member": "fluorinated monoclinic HfO₂(-111), with 18.3 F per nm²", "note": "[surface] + 3 NH₃ → [vacancy] + HfF(NH₂)₃ + 3 HF. It starts from a rebuilt surface, 1.19 eV below the prepared one in r²SCAN+rVV10, in which the Hf atom has already come out onto the surface, 6.3 Å from its site, and has 6 F as neighbours. An O and an F have also traded sites 8 Å from that atom, which gives 0.2 eV of that gain. The whole face can rebuild to a lower form. Its own record lists a doubt.", "r²SCAN+rVV10": 6.46, "HSE06-D3(BJ)": 6.03, "rev-vdW-DF2": 5.74, "RPBE": 4.69, "ωB97M-V": 6.39}, {"member": "fluorinated monoclinic ZrO₂(-111), with 18.0 F per nm²", "note": "[surface] + 3 NH₃ → [vacancy] + ZrF(NH₂)₃ + 3 HF. It starts from a rebuilt surface, 0.85 eV below the prepared one in r²SCAN+rVV10, in which the Zr atom has already come out onto the surface, 6.4 Å from its site, and has 6 F as neighbours. An O and an F have also traded sites 8 Å from that atom, which gives 0.2 eV of that gain. The whole face can rebuild to a lower form. Its own record lists a doubt.", "r²SCAN+rVV10": 6.53, "HSE06-D3(BJ)": 6.1, "rev-vdW-DF2": 5.84, "RPBE": 4.75, "ωB97M-V": 6.45}, {"member": "fluorinated rutile SnO₂(110), with 9.3 F per nm²", "note": "[surface] + 3 NH₃ → [vacancy] + SnF(NH₂)₃ + 3 HF. Its own record lists a doubt.", "r²SCAN+rVV10": 7.43, "HSE06-D3(BJ)": 6.92, "rev-vdW-DF2": 6.01, "RPBE": 4.14, "ωB97M-V": 7.26}, {"member": "fluorinated α-Al₂O₃(0001), with 10.2 F per nm²", "note": "[surface] + 3 NH₃ → [vacancy] + Al(NH₂)₃ + 3 HF. It starts from a rebuilt surface, 0.97 eV below the prepared one in r²SCAN+rVV10, in which the Al atom has moved 5.5 Å and has 3 F and 3 O as neighbours. Its own record lists a doubt.", "r²SCAN+rVV10": 7.51, "HSE06-D3(BJ)": 7.15, "rev-vdW-DF2": 6.84, "RPBE": 5.87, "ωB97M-V": 7.23}, {"member": "fluorinated α-Al₂O₃(0001), with 15.3 F per nm²", "note": "[surface] + 3 NH₃ → [vacancy] + Al(NH₂)₃ + 3 HF. Its own record lists a doubt.", "r²SCAN+rVV10": 7.91, "HSE06-D3(BJ)": 7.46, "rev-vdW-DF2": 6.96, "RPBE": 5.46, "ωB97M-V": 7.6}, {"member": "fluorinated β-Ga₂O₃(010), with 11.6 F per nm²", "note": "[surface] + 3 NH₃ → [vacancy] + Ga(NH₂)₃ + 3 HF. In r²SCAN+rVV10 the vacancy can heal by 1.2 eV. The whole face can rebuild to a lower form.", "r²SCAN+rVV10": 6.42, "HSE06-D3(BJ)": 5.6, "rev-vdW-DF2": 5.33, "RPBE": 3.71, "ωB97M-V": 6.21}, {"member": "α-AlF₃(01-12) at its fivefold site", "note": "[surface] + 3 NH₃ → [vacancy] + Al(NH₂)₃ + 3 HF. In r²SCAN+rVV10 the vacancy can heal by 0.7 eV.", "r²SCAN+rVV10": 8.75, "HSE06-D3(BJ)": 8.09, "rev-vdW-DF2": 7.71, "RPBE": 6.25, "ωB97M-V": 8.4}, {"member": "α-AlF₃(01-12) at its sixfold site", "note": "[surface] + 3 NH₃ → [vacancy] + Al(NH₂)₃ + 3 HF. In r²SCAN+rVV10 the vacancy can heal by 0.8 eV.", "r²SCAN+rVV10": 8.82, "HSE06-D3(BJ)": 8.16, "rev-vdW-DF2": 7.77, "RPBE": 6.33, "ωB97M-V": 8.46}, {"member": "α-AlF₃(01-12) with one added AlF₃ unit", "note": "[surface] + 3 NH₃ → [vacancy] + Al(NH₂)₃ + 3 HF.", "r²SCAN+rVV10": 6.57, "HSE06-D3(BJ)": 6.05, "rev-vdW-DF2": 5.8, "RPBE": 4.83, "ωB97M-V": 6.25}, {"member": "β-ZrF₄(100)", "note": "[surface] + 3 NH₃ → [vacancy] + ZrF(NH₂)₃ + 3 HF.", "r²SCAN+rVV10": 7.33, "HSE06-D3(BJ)": 6.73, "rev-vdW-DF2": 6.31, "RPBE": 4.51, "ωB97M-V": 7.24}, {"member": "β-ZrF₄(100) with one added ZrF₄ unit", "note": "[surface] + 3 NH₃ → [vacancy] + ZrF(NH₂)₃ + 3 HF. It starts from a rebuilt surface, 0.06 eV below the prepared one in r²SCAN+rVV10, in which the Zr atom has 6 F as neighbours. HSE06-D3(BJ), rev-vdW-DF2 and above all RPBE put the prepared surface below the rebuilt one, which shifts their values wherever only one side is rebuilt.", "r²SCAN+rVV10": 5.98, "HSE06-D3(BJ)": 5.17, "rev-vdW-DF2": 4.96, "RPBE": 2.99, "ωB97M-V": 5.86}], "agreement": {"margin": 0.03, "all methods but RPBE": {"on_each_member's_sign": {"agree": 17, "disagree": 0}, "on_each_pair's_order": {"agree": 126, "disagree": 5, "too_close_to_tell": 5}}, "all methods": {"on_each_member's_sign": {"agree": 17, "disagree": 0}, "on_each_pair's_order": {"agree": 113, "disagree": 18, "too_close_to_tell": 5}}, "HSE06-D3(BJ) against r²SCAN+rVV10": {"on_each_member's_sign": {"agree": 17, "disagree": 0}, "on_each_pair's_order": {"agree": 133, "disagree": 1, "too_close_to_tell": 2}, "mean_difference": -0.564, "mean_absolute_difference_as_percent_of_the_mean_size": 7.9, "mean_absolute_difference_in_changes_between_members_as_percent_of_their_mean_size": 16.9}, "rev-vdW-DF2 against r²SCAN+rVV10": {"on_each_member's_sign": {"agree": 17, "disagree": 0}, "on_each_pair's_order": {"agree": 131, "disagree": 4, "too_close_to_tell": 1}, "mean_difference": -0.991, "mean_absolute_difference_as_percent_of_the_mean_size": 13.2, "mean_absolute_difference_in_changes_between_members_as_percent_of_their_mean_size": 20.2}, "ωB97M-V against r²SCAN+rVV10": {"on_each_member's_sign": {"agree": 17, "disagree": 0}, "on_each_pair's_order": {"agree": 127, "disagree": 3, "too_close_to_tell": 6}, "mean_difference": -0.202, "mean_absolute_difference_as_percent_of_the_mean_size": 2.8, "mean_absolute_difference_in_changes_between_members_as_percent_of_their_mean_size": 10.8}, "RPBE against r²SCAN+rVV10": {"on_each_member's_sign": {"agree": 17, "disagree": 0}, "on_each_pair's_order": {"agree": 119, "disagree": 16, "too_close_to_tell": 1}, "mean_difference": -2.42, "mean_absolute_difference_as_percent_of_the_mean_size": 32.2, "mean_absolute_difference_in_changes_between_members_as_percent_of_their_mean_size": 52.4}}}, {"quantity": "the energy of the whole removal from the bulk crystal, in eV", "methods_and_checks": ["A model of a step in thermal atomic layer etching. Materials and reagents are varied systematically, so this pair needn't be a known or workable etch. Each value is the energy of its equation's right side less the left, so a large positive one is a very unfavourable step. What isn't in square brackets is a gas. Each gas is the one written molecule, though some would condense or form dimers, as those of Al and Ga do strongly. Plane-wave PAW DFT, with no zero-point terms. Learned potentials proposed the structures, r²SCAN+rVV10 converged them, and any other method is a single point on those. RPBE has no dispersion term, so can put a state that dispersion binds, as it does a large adsorbed molecule, far too high. This sort missed our check against the temperatures at which chlorosilanes and TiCl₄ begin to etch fluoride powders, which tests only an order. Over 17 cases, the energy of an atom's whole removal from one flat face in r²SCAN+rVV10 put 28 of 38 like pairs (74%) in the measured order, where the mark was 75% and chance gives 50%. Those cases rest on seven slabs, and no other ligand or sort of surface was tested. With two or more ligands on the atom, one search alone can miss a far lower form. "], "members": [{"member": "GaF₃(01-12) at its fivefold site", "note": "[Ga's share of the crystal] + 3 NH₃ → Ga(NH₂)₃ + 3 HF. It doesn't depend on the face.", "r²SCAN+rVV10": 4.37, "HSE06-D3(BJ)": 3.78, "rev-vdW-DF2": 3.56, "RPBE": 2.64, "ωB97M-V": 4.06}, {"member": "HfF₄(100)", "note": "[Hf's share of the crystal] + 3 NH₃ → HfF(NH₂)₃ + 3 HF. It doesn't depend on the face.", "r²SCAN+rVV10": 6.41, "HSE06-D3(BJ)": 5.83, "rev-vdW-DF2": 5.52, "RPBE": 4.15, "ωB97M-V": 6.3}, {"member": "LaF₃(0001)", "note": "[La's share of the crystal] + 3 NH₃ → La(NH₂)₃ + 3 HF. It doesn't depend on the face.", "r²SCAN+rVV10": 9.35, "HSE06-D3(BJ)": 8.93, "rev-vdW-DF2": 8.6, "RPBE": 7.08, "ωB97M-V": 9.39}, {"member": "ScF₃(100) at its fivefold site", "note": "[Sc's share of the crystal] + 3 NH₃ → Sc(NH₂)₃ + 3 HF. It doesn't depend on the face. Its own record lists a doubt.", "r²SCAN+rVV10": 7.94, "HSE06-D3(BJ)": 7.66, "rev-vdW-DF2": 7.32, "RPBE": 6.58, "ωB97M-V": 7.83}, {"member": "SnF₄(001)", "note": "[Sn's share of the crystal] + 3 NH₃ → SnF(NH₂)₃ + 3 HF. It doesn't depend on the face.", "r²SCAN+rVV10": 3.61, "HSE06-D3(BJ)": 2.93, "rev-vdW-DF2": 2.78, "RPBE": 1.76, "ωB97M-V": 3.24}, {"member": "α-AlF₃(01-12) at its fivefold site", "note": "[Al's share of the crystal] + 3 NH₃ → Al(NH₂)₃ + 3 HF. It doesn't depend on the face.", "r²SCAN+rVV10": 6.49, "HSE06-D3(BJ)": 6.0, "rev-vdW-DF2": 5.78, "RPBE": 4.82, "ωB97M-V": 6.19}, {"member": "α-AlF₃(01-12) at its sixfold site", "note": "[Al's share of the crystal] + 3 NH₃ → Al(NH₂)₃ + 3 HF. It doesn't depend on the face.", "r²SCAN+rVV10": 6.49, "HSE06-D3(BJ)": 6.0, "rev-vdW-DF2": 5.78, "RPBE": 4.82, "ωB97M-V": 6.19}, {"member": "α-AlF₃(01-12) with one added AlF₃ unit", "note": "[Al's share of the crystal] + 3 NH₃ → Al(NH₂)₃ + 3 HF. It doesn't depend on the face.", "r²SCAN+rVV10": 6.49, "HSE06-D3(BJ)": 6.0, "rev-vdW-DF2": 5.78, "RPBE": 4.82, "ωB97M-V": 6.19}, {"member": "β-ZrF₄(100)", "note": "[Zr's share of the crystal] + 3 NH₃ → ZrF(NH₂)₃ + 3 HF. It doesn't depend on the face.", "r²SCAN+rVV10": 6.47, "HSE06-D3(BJ)": 5.92, "rev-vdW-DF2": 5.64, "RPBE": 4.24, "ωB97M-V": 6.37}, {"member": "β-ZrF₄(100) with one added ZrF₄ unit", "note": "[Zr's share of the crystal] + 3 NH₃ → ZrF(NH₂)₃ + 3 HF. It doesn't depend on the face.", "r²SCAN+rVV10": 6.47, "HSE06-D3(BJ)": 5.92, "rev-vdW-DF2": 5.64, "RPBE": 4.24, "ωB97M-V": 6.37}], "agreement": {"margin": 0.03, "all methods but RPBE": {"on_each_member's_sign": {"agree": 10, "disagree": 0}, "on_each_pair's_order": {"agree": 32, "disagree": 9, "too_close_to_tell": 4}}, "all methods": {"on_each_member's_sign": {"agree": 10, "disagree": 0}, "on_each_pair's_order": {"agree": 32, "disagree": 9, "too_close_to_tell": 4}}, "HSE06-D3(BJ) against r²SCAN+rVV10": {"on_each_member's_sign": {"agree": 10, "disagree": 0}, "on_each_pair's_order": {"agree": 35, "disagree": 0, "too_close_to_tell": 10}, "mean_difference": -0.512, "mean_absolute_difference_as_percent_of_the_mean_size": 8.0, "mean_absolute_difference_in_changes_between_members_as_percent_of_their_mean_size": 7.1}, "rev-vdW-DF2 against r²SCAN+rVV10": {"on_each_member's_sign": {"agree": 10, "disagree": 0}, "on_each_pair's_order": {"agree": 35, "disagree": 0, "too_close_to_tell": 10}, "mean_difference": -0.769, "mean_absolute_difference_as_percent_of_the_mean_size": 12.0, "mean_absolute_difference_in_changes_between_members_as_percent_of_their_mean_size": 5.6}, "ωB97M-V against r²SCAN+rVV10": {"on_each_member's_sign": {"agree": 10, "disagree": 0}, "on_each_pair's_order": {"agree": 32, "disagree": 3, "too_close_to_tell": 10}, "mean_difference": -0.196, "mean_absolute_difference_as_percent_of_the_mean_size": 3.2, "mean_absolute_difference_in_changes_between_members_as_percent_of_their_mean_size": 9.0}, "RPBE against r²SCAN+rVV10": {"on_each_member's_sign": {"agree": 10, "disagree": 0}, "on_each_pair's_order": {"agree": 35, "disagree": 0, "too_close_to_tell": 10}, "mean_difference": -1.89, "mean_absolute_difference_as_percent_of_the_mean_size": 29.6, "mean_absolute_difference_in_changes_between_members_as_percent_of_their_mean_size": 21.9}}}]}